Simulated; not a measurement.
{"material": "amorphous Ba₃₁Si₃₀Al₂₆Mg₁₃ oxide", "family": "silicate glasses and oxynitrides", "design": {"base": "Al", "second": "Si", "second_percent": 30, "third": "Ba", "third_percent": 31, "fourth": "Mg", "fourth_percent": 13, "nitrogen": 0}, "nominal_atomic_percent": {"Al": 10.7, "Ba": 12.76, "Mg": 5.35, "O": 58.85, "Si": 12.35}, "method": "One cell of this glass, which learned potentials quenched from the melt and DFT then relaxed. One cell's values scatter about the glass's. Springs kept the hot anions from pairing. So fast a quench leaves more disorder than a real glass has, and the composition may really crystallise or unmix. VASP then calculated the cells in r²SCAN+rVV10 at one k-point, without spin. A cell counts as relaxed if no force is over 0.15 eV/Å. A learned potential proposes how the ions follow a strain or a field, and directions in which it slides are pinned. That can leave one cell's modulus a fifth too high. The moduli are Voigt's averages, an upper bound. Neighbours are counted within 1.32 times the cation's usual distance to its three nearest anions, and their means are over the cations. The mean bond length averages each kind of bond's median. The formation energy is from the elements' crystals and molecules, whose runs had their own cutoff and k-meshes, with no correction. The electrons' responses are plain r²SCAN's. The spectrum is of independent electrons on a finer mesh, with the empty bands raised by HSE06's shift. Tauc's line is fitted where α is 30,000 to 200,000 per cm, and no gap is given where it ends well below the cells' lowest transitions. The index is at 633 nm, from ε∞ in a finite field, with that spectrum's dispersion.", "check_against_measurements": {"summary": "Against measurements on dense films and bulk glasses of oxides and oxynitrides, this method's mean error, and its root-mean-square error in a change, were: density 1% low and 5% (45 cases); Young's modulus 18% low and 21% (29 cases); index 1% high and 3% (34 cases); dielectric constant κ 3% low and 37% (76 cases); Tauc gap 13% low and 23% (31 cases, and 1 with no value). Over amorphous materials of all sorts, they were 1% high and 2% for 50 bond lengths, and 1% high and 13% for 53 coordination numbers. No formation energy or thermal conductivity was compared.", "properties": {"density": {"bar": "met", "least_change_taken_as_resolved": "12%"}, "Young's modulus": {"bar": "missed, with an error in a change of 21% (23% among films), against a bar of 11% and 64% for predicting no change", "least_change_taken_as_resolved": "26%"}, "refractive index": {"bar": "missed, with an error in a change of 4.1% among films, against a bar of 3.5% and 19% for predicting no change", "least_change_taken_as_resolved": "7%"}, "dielectric constant κ": {"bar": "missed, with an error in a change of 37% (45% among films), against a bar of 15% and 90% for predicting no change", "least_change_taken_as_resolved": "45%"}, "Tauc gap": {"bar": "missed, with an error in a change of 23%, against a bar of 9% and 39% for predicting no change", "least_change_taken_as_resolved": "26%"}, "mean bond length": {"bar": "missed, with an error in a change of 2.7% among films, against a bar of 2% and 22% for predicting no change", "least_change_taken_as_resolved": "4%"}, "mean coordination number": {"bar": "missed, with an error in a change of 13% (15% among films), against a bar of 10% and 69% for predicting no change", "least_change_taken_as_resolved": "17%"}}}, "atoms_in_the_cell": {"Al": 12, "Ba": 13, "Mg": 6, "O": 61, "Si": 12}, "density_g_per_cm3": 3.813, "youngs_modulus_gpa": 66.581, "mean_coordination": 5.047, "mean_bond_length_angstrom": 2.209, "formation_energy_ev_per_atom": -3.186, "bulk_modulus_gpa": 56.746, "shear_modulus_gpa": 25.521, "failures": [], "structure_from_the_learned_potential": {"cubic_cell_side_angstrom": 11.643, "positions_angstrom": {"Al": [[1.155, 8.003, 1.045], [10.869, 5.696, 0.634], [6.454, 8.432, 5.135], [0.516, 10.891, 8.724], [6.328, 5.934, 3.499], [11.346, 10.194, 11.582], [6.383, 11.416, 6.14], [4.712, 3.104, 3.582], [9.848, 3.93, 7.413], [2.504, 9.014, 10.294], [1.368, 8.072, 7.443], [8.306, 6.163, 5.797]], "Ba": [[6.014, 8.286, 8.535], [4.251, 6.726, 1.29], [8.225, 2.258, 10.099], [5.379, 4.434, 9.895], [3.574, 5.942, 5.662], [10.212, 7.183, 9.448], [1.074, 2.578, 5.164], [6.157, 10.773, 11.582], [7.918, 3.089, 2.591], [2.959, 10.647, 6.119], [9.71, 9.304, 6.34], [2.097, 11.318, 2.1], [9.606, 7.967, 2.735]], "Mg": [[3.2, 0.035, 9.82], [2.154, 2.283, 8.662], [11.594, 2.255, 0.072], [11.369, 5.886, 5.714], [7.831, 10.671, 3.269], [7.043, 3.733, 6.103]], "O": [[1.647, 7.202, 2.531], [9.218, 6.25, 0.363], [0.003, 7.053, 7.225], [2.724, 8.112, 6.394], [2.066, 4.798, 1.876], [9.639, 2.158, 0.724], [1.207, 5.362, 4.424], [7.376, 5.157, 4.65], [5.068, 0.789, 6.768], [5.812, 9.738, 6.208], [5.094, 3.108, 5.297], [3.616, 2.084, 9.901], [11.154, 0.208, 0.502], [5.904, 10.761, 2.305], [7.363, 4.352, 0.159], [5.437, 7.273, 4.216], [3.886, 9.855, 9.652], [1.99, 7.657, 9.196], [3.699, 0.37, 0.115], [3.709, 5.83, 8.228], [3.749, 3.091, 0.722], [3.376, 5.949, 10.785], [6.707, 6.8, 10.991], [5.842, 3.199, 7.657], [1.332, 5.063, 9.27], [8.57, 9.148, 8.703], [9.756, 6.806, 5.087], [10.441, 11.15, 8.884], [0.159, 7.02, 0.009], [7.24, 7.431, 6.404], [3.003, 2.871, 3.285], [9.881, 10.435, 3.99], [7.162, 6.337, 1.98], [3.137, 2.662, 7.004], [9.909, 9.551, 10.863], [5.574, 1.796, 2.796], [10.462, 1.125, 2.957], [3.919, 11.621, 3.902], [8.443, 4.938, 7.07], [1.82, 0.369, 8.456], [9.256, 2.275, 7.616], [11.193, 5.553, 2.349], [10.366, 4.458, 9.038], [8.017, 0.082, 6.725], [8.066, 11.392, 10.08], [5.175, 4.697, 3.036], [0.69, 9.677, 7.514], [0.191, 9.403, 1.406], [1.048, 10.151, 10.343], [8.151, 2.382, 5.256], [1.326, 2.221, 1.396], [11.381, 4.29, 11.392], [2.648, 8.58, 0.329], [8.601, 11.438, 1.611], [6.619, 0.125, 4.446], [0.541, 2.582, 9.761], [10.315, 0.853, 5.612], [0.739, 11.582, 4.375], [5.864, 1.849, 11.218], [11.144, 4.067, 6.312], [7.714, 8.931, 4.074]], "Si": [[2.63, 6.092, 9.385], [10.792, 0.086, 4.216], [8.894, 1.394, 6.284], [4.73, 2.401, 6.764], [9.883, 0.723, 1.449], [1.095, 5.707, 2.863], [0.111, 4.131, 9.806], [7.585, 5.927, 0.409], [9.185, 10.365, 9.602], [4.27, 1.851, 11.389], [2.494, 3.221, 1.775], [5.397, 0.238, 3.344]]}}, "structure_relaxed_by_dft": {"cubic_cell_side_angstrom": 11.583, "positions_angstrom": {"Al": [[1.141, 7.994, 1.044], [10.838, 5.672, 0.636], [6.392, 8.372, 5.12], [0.499, 10.852, 8.636], [6.296, 5.898, 3.483], [11.258, 10.149, 11.502], [6.325, 11.342, 6.127], [4.71, 3.058, 3.548], [9.828, 3.896, 7.381], [2.472, 8.997, 10.239], [1.312, 7.993, 7.433], [8.274, 6.125, 5.772]], "Ba": [[5.851, 8.196, 8.488], [4.219, 6.744, 1.349], [8.194, 2.306, 10.053], [5.346, 4.417, 9.889], [3.592, 5.819, 5.682], [9.968, 7.132, 9.429], [1.089, 2.522, 5.116], [6.146, 10.714, 11.491], [7.891, 3.067, 2.583], [2.914, 10.519, 6.058], [9.637, 9.254, 6.327], [2.079, 11.274, 2.07], [9.56, 7.914, 2.734]], "Mg": [[3.204, 0.056, 9.694], [2.137, 2.304, 8.584], [11.538, 2.255, 0.054], [11.331, 5.855, 5.718], [7.796, 10.61, 3.265], [7.029, 3.697, 6.063]], "O": [[1.63, 7.198, 2.535], [9.182, 6.204, 0.377], [11.502, 6.998, 7.273], [2.647, 7.969, 6.349], [2.085, 4.799, 1.878], [9.609, 2.207, 0.746], [1.231, 5.337, 4.429], [7.356, 5.123, 4.62], [5.025, 0.775, 6.786], [5.733, 9.671, 6.178], [5.12, 3.046, 5.254], [3.611, 2.09, 9.812], [11.074, 0.23, 0.459], [5.876, 10.645, 2.291], [7.305, 4.346, 0.171], [5.378, 7.214, 4.205], [3.854, 9.807, 9.554], [1.974, 7.622, 9.168], [3.673, 0.358, 0.073], [3.776, 5.873, 8.239], [3.744, 3.085, 0.695], [3.354, 5.932, 10.787], [6.704, 6.811, 10.924], [5.834, 3.201, 7.626], [1.396, 5.001, 9.185], [8.417, 9.135, 8.659], [9.724, 6.769, 5.066], [10.358, 11.07, 8.764], [0.16, 7.009, 0.001], [7.178, 7.361, 6.382], [3.002, 2.844, 3.265], [9.833, 10.351, 3.947], [7.123, 6.348, 1.976], [3.137, 2.719, 6.946], [9.815, 9.517, 10.788], [5.549, 1.75, 2.738], [10.451, 1.113, 2.95], [3.886, 11.546, 3.878], [8.424, 4.898, 7.035], [1.804, 0.39, 8.353], [9.243, 2.244, 7.59], [11.143, 5.515, 2.353], [10.323, 4.454, 8.996], [7.966, 0.062, 6.698], [8.035, 11.417, 10.035], [5.166, 4.652, 3.004], [0.695, 9.62, 7.448], [0.157, 9.38, 1.401], [1.019, 10.123, 10.265], [8.154, 2.353, 5.22], [1.321, 2.219, 1.379], [11.375, 4.287, 11.331], [2.632, 8.59, 0.339], [8.527, 11.44, 1.615], [6.57, 0.114, 4.436], [0.525, 2.558, 9.689], [10.286, 0.793, 5.605], [0.767, 11.475, 4.358], [5.852, 1.828, 11.146], [11.139, 4.024, 6.297], [7.663, 8.868, 4.073]], "Si": [[2.644, 6.083, 9.369], [10.759, 0.049, 4.194], [8.87, 1.358, 6.266], [4.723, 2.392, 6.739], [9.836, 0.752, 1.441], [1.104, 5.691, 2.871], [0.139, 4.124, 9.742], [7.548, 5.919, 0.418], [9.095, 10.342, 9.527], [4.257, 1.838, 11.306], [2.496, 3.218, 1.757], [5.366, 0.202, 3.311]]}}, "run_times": ["melt and quench on the learned potential PET-MAD-S 1.6 (with VASP's single points, to correct its pressure), 6 runs (95 to 104 atoms): 3,481 to 4,242 s each on 4 vCPUs (Intel Xeon).", "r²SCAN+rVV10 relaxation in VASP, 6 runs (95 to 104 atoms): 239 to 1,730 s each on 16 vCPUs (AMD EPYC, Intel Xeon).", "r²SCAN response to a field in VASP, 4 runs (95 to 104 atoms): 1,079 to 1,540 s each on 16 vCPUs (AMD EPYC, Intel Xeon).", "r²SCAN+rVV10 force constants in VASP, 4 runs (95 to 104 atoms): 404 to 666 s each on 16 vCPUs (AMD EPYC, Intel Xeon).", "r²SCAN+rVV10 elastic constants in VASP, 6 runs (95 to 104 atoms): 720 to 1,148 s each on 16 vCPUs (AMD EPYC, Intel Xeon).", "HSE06 levels in VASP, 4 runs (95 to 104 atoms): 168 to 342 s each on 16 vCPUs (AMD EPYC, Intel Xeon).", "r²SCAN optical spectrum in VASP, 4 runs (95 to 104 atoms): 546 to 801 s each on 16 vCPUs (AMD EPYC, Intel Xeon)."]}